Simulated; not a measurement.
{"formula": "C18H10Cd2N4O12", "space_group": "C2/m", "property": "one free layer's structure and bands, and the energy to peel it off the crystal", "method": {"name": "r²SCAN+rVV10, with HSE06 for the gap that is marked so", "program": "dft", "known_error": "In our tests its exfoliation energies lay within the wide scatter of measurements for three crystals and 35% under the one measurement for a fourth, the gaps of 11 monolayers were on average a fifth narrower than tunnelling spectra give on a substrate (which itself narrows them), and the ionisation energies of three dichalcogenides were within 0.15 eV of the usual values on a substrate, so that with the narrow gaps their affinities came out 0.4 to 0.6 eV too large, while wide-gap BN's ionisation energy was 1.5 eV too small. Those tests were all without HSE06."}, "notes": ["The layers touch through hydrogen atoms and may be held by hydrogen bonds, which hold none of the crystals in our tests.", "Here k is in the reciprocal vectors of the layer's cell.", "The layer's values leave out spin–orbit coupling.", "The shortest contact between the crystal's layers is O–H.", "The layer was relaxed with about 14 Å of vacuum between its images, keeping its symmetry, and wasn't tested for distortions or unstable vibrations. Its cell is converged to about 0.3% by its stress, with any steps made between relaxations in fixed cells.", "The space group and the ground state are the bulk crystal's, as are the sizes of the errors in the later notes, though their warnings about the method hold for the layer too.", "The remaining notes are on the crystal's structure and ground state.", "The gap in r²SCAN+rVV10 is typically 20 to 30% too narrow, by our tests."], "caution": "Some of these results are doubtful; see the notes after them.", "values": {"exfoliation_energy_meV_per_Å2": null, "exfoliation_energy_without_relaxing_the_layer_meV_per_Å2": 37.3, "layer_band_gap_eV": null, "layer_spacing_in_the_crystal_Å": 5.45, "shortest_contact_between_layers_Å": 1.83}, "structure": {"free_layer": {"layer_group_in_its_standard_setting": "c2/m11", "cell": {"a": 7.661, "b": 11.786, "gamma": 108.97}, "columns": ["element", "x", "y", "height_Å"], "atoms": [["Cd", 0.1396, 0.2791, -0.564], ["Cd", 0.8604, 0.7209, 0.564], ["C", 0.9719, 0.9437, -3.359], ["C", 0.0299, 0.0599, -2.868], ["C", 0.9257, 0.8514, -2.432], ["C", 0.745, 0.49, -1.215], ["C", 0.5539, 0.4119, -1.082], ["C", 0.858, 0.4119, -1.082], ["C", 0.994, 0.988, -0.733], ["C", 0.5503, 0.2918, -0.667], ["C", 0.7416, 0.2918, -0.667], ["C", 0.2584, 0.7082, 0.667], ["C", 0.4497, 0.7082, 0.667], ["C", 0.006, 0.012, 0.733], ["C", 0.142, 0.5881, 1.082], ["C", 0.4461, 0.5881, 1.082], ["C", 0.255, 0.51, 1.215], ["C", 0.0743, 0.1486, 2.432], ["C", 0.9701, 0.9401, 2.868], ["C", 0.0281, 0.0563, 3.359], ["O", 0.1675, 0.3351, -3.328], ["O", 0.8004, 0.6008, -1.391], ["O", 0.0278, 0.4379, -1.266], ["O", 0.4101, 0.4379, -1.266], ["O", 0.4053, 0.2101, -0.403], ["O", 0.8048, 0.2101, -0.403], ["O", 0.1952, 0.7899, 0.403], ["O", 0.5947, 0.7899, 0.403], ["O", 0.5899, 0.5621, 1.266], ["O", 0.9721, 0.5621, 1.266], ["O", 0.1996, 0.3992, 1.391], ["O", 0.8325, 0.6649, 3.328], ["N", 0.041, 0.0819, -1.557], ["N", 0.9369, 0.8739, -1.125], ["N", 0.063, 0.1261, 1.125], ["N", 0.959, 0.9181, 1.557], ["H", 0.963, 0.926, -4.421], ["H", 0.0692, 0.1384, -3.507], ["H", 0.0935, 0.3821, -3.005], ["H", 0.2885, 0.3821, -3.005], ["H", 0.8787, 0.7574, -2.708], ["H", 0.1213, 0.2426, 2.708], ["H", 0.7115, 0.6179, 3.005], ["H", 0.9064, 0.6179, 3.005], ["H", 0.9308, 0.8616, 3.507], ["H", 0.037, 0.0741, 4.421]], "relaxed_in": "r²SCAN+rVV10"}, "bulk_crystal": {"cell": {"a": 11.062, "b": 7.627, "c": 11.834, "beta": 107.58}, "sites": [["Cd", "4i", 0.0698, 0, 0.2846], ["C", "4i", 0.0689, 0, 0.0059], ["C", "4i", 0.2255, 0, 0.9169], ["C", "4i", 0.2738, 0, 0.1253], ["C", "4i", 0.3167, 0, 0.0268], ["C", "4i", 0.3516, 0, 0.4902], ["C", "8j", 0.0844, 0.4045, 0.3081], ["C", "8j", 0.1171, 0.3471, 0.4315], ["O", "4i", 0.1182, 0, 0.6562], ["O", "4i", 0.3076, 0, 0.3803], ["O", "8j", 0.0593, 0.3022, 0.2222], ["O", "8j", 0.1167, 0.1898, 0.4596], ["N", "4i", 0.1017, 0, 0.9064], ["N", "4i", 0.1505, 0, 0.1152], ["H", "4i", 0.2493, 0, 0.8346], ["H", "4i", 0.3375, 0, 0.2149], ["H", "4i", 0.4171, 0, 0.0369], ["H", "8j", 0.1161, 0.0984, 0.6026]], "relaxed_in": "r²SCAN+rVV10", "starting_structure": "a measured one from the Crystallography Open Database"}}, "ground_state": {"method": "r²SCAN+rVV10", "program": "dft", "energy_above_hull_meV_per_atom": 261, "magnetic_order": "none"}, "notes_on_the_results": {"notes": ["As the free layer relaxes it breaks or forms bonds (Cd–O goes from 2.39 to 2.83 Å), so it's no longer the crystal's layer. So the relaxed layer's figures are unreliable, and none is given as a value. Its structure is given as its runs left it.", "The layer changes its shape when it's freed, with atoms moving by up to 0.6 Å.", "The layer's gap comes out indirect, with its valence top at Γ and its conduction bottom at k = (0, 0.5), but by under 0.1 eV, too little for the method to settle.", "In HSE06, by the DFT code, at the same positions and without spin–orbit coupling, the layer's gap is 2.47 eV, direct or nearly so. The crystal's gap in HSE06 is 2.58 eV."]}, "run_times": {"this_property": ["r²SCAN+rVV10 single point, 11 runs (46 atoms): from 10 s (45 k-points) to 15 s (9 k-points, cell with vacuum) on 16 vCPUs (AMD EPYC), summing to 2.1 min.", "r²SCAN+rVV10 relaxation in a fixed cell, 11 runs (46 atoms): from 22 s (9 k-points, cell with vacuum, 6 steps) to 55 s (9 k-points, cell with vacuum, 13 steps) on 16 vCPUs (AMD EPYC), summing to 5.3 min.", "r²SCAN+rVV10 single point with band energies, 2 runs (46 atoms, 9 k-points, cell with vacuum): 25 s (bands at 20 k-points) and 41 s (bands at 37 k-points) on 16 vCPUs (AMD EPYC).", "HSE06 single point with band energies (46 atoms, 3 k-points, bands at 1 k-point, cell with vacuum): 21 s on 32 vCPUs (AMD EPYC).", "HSE06 single point with band energies (46 atoms, 24 k-points, bands at 3 k-points): 37 s on 16 vCPUs (AMD EPYC).", "Together these used 2.6 vCPU-hours."]}}